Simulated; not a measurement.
{"formula": "Nb3SeI3Br3Cl", "space_group": "P3m1", "property": "one free layer's structure and bands, and the energy to peel it off the crystal", "method": {"name": "r²SCAN+rVV10, with HSE06 for the gap that is marked so", "program": "dft", "known_error": "In our tests its exfoliation energies lay within the wide scatter of measurements for three crystals and 35% under the one measurement for a fourth, the gaps of 11 monolayers were on average a fifth narrower than tunnelling spectra give on a substrate (which itself narrows them), and the ionisation energies of three dichalcogenides were within 0.15 eV of the usual values on a substrate, so that with the narrow gaps their affinities came out 0.4 to 0.6 eV too large, while wide-gap BN's ionisation energy was 1.5 eV too small. Those tests were all without HSE06."}, "notes": ["A layer's two faces differ, and the crystal's layers all point one way, so the free layer's energy includes that of the field across it, which the crystal lacks.", "The layer is polar, so its ionisation energies and affinities are for its lower face and then its upper one, by the heights in its structure.", "The layer's other figures leave out spin–orbit coupling.", "The shortest contact between the crystal's layers is Se–Br.", "The layer was relaxed with about 14 Å of vacuum between its images, keeping its symmetry, and wasn't tested for distortions or unstable vibrations. Its cell is converged to about 0.3% by its stress, with any steps made between relaxations in fixed cells.", "The space group and the ground state are the bulk crystal's, as are the sizes of the errors in the later notes, though their warnings about the method hold for the layer too."], "caution": "Some of these results are doubtful; see the notes after them.", "values": {"exfoliation_energy_meV_per_Å2": 16.1, "exfoliation_energy_meV_per_atom": 68, "layer_band_gap_eV": 1.01, "layer_gap_is_direct": null, "layer_least_direct_gap_eV": 1.04, "layer_least_direct_gap_at": "M", "layer_band_gap_hse06_eV": 1.61, "layer_band_gap_with_spin_orbit_eV": 0.95, "layer_ionisation_energy_eV": [5.67, 5.36], "layer_electron_affinity_eV": [4.66, 4.35], "layer_step_in_vacuum_level_eV": 0.31, "layer_magnetic_order": "none", "layer_thickness_between_outermost_nuclei_Å": 3.55, "layer_strain_when_freed_percent": 0.0, "layer_spacing_in_the_crystal_Å": 6.6, "shortest_contact_between_layers_Å": 3.73}, "structure": {"free_layer": {"layer_group_in_its_standard_setting": "p3m1", "cell": {"a": 7.331, "b": 7.331, "gamma": 120.0}, "columns": ["element", "x", "y", "height_Å"], "atoms": [["Nb", 0.2664, 0.1332, 0.087], ["Nb", 0.8668, 0.1332, 0.087], ["Nb", 0.8668, 0.7336, 0.087], ["Se", 0.0, 0.0, -1.776], ["I", 0.0056, 0.5028, -1.527], ["I", 0.4972, 0.5028, -1.527], ["I", 0.4972, 0.9944, -1.527], ["Br", 0.1673, 0.3345, 1.776], ["Br", 0.1673, 0.8327, 1.776], ["Br", 0.6655, 0.8327, 1.776], ["Cl", 0.6667, 0.3333, 1.267]], "relaxed_in": "r²SCAN+rVV10"}, "bulk_crystal": {"cell": {"a": 7.331, "c": 6.596}, "sites": [["Nb", "3d", 0.1332, 0.8668, 0], ["Se", "1a", 0, 0, 0.2821], ["I", "3d", 0.5024, 0.4976, 0.2451], ["Br", "3d", 0.8323, 0.1677, 0.7458], ["Cl", "1b", "1/3", "2/3", 0.8197]], "relaxed_in": "r²SCAN+rVV10", "starting_structure": "a calculated one from the Open Quantum Materials Database"}}, "ground_state": {"method": "r²SCAN+rVV10", "program": "dft", "energy_above_hull_meV_per_atom": 35, "magnetic_order": "none"}, "notes_on_the_results": {"notes": ["The layer's gap comes out indirect, with its valence top at a point 0.5 of the way from Γ to K and its conduction bottom at M, but by under 0.1 eV, too little for the method to settle.", "In HSE06, by the DFT code, at the same positions and without spin–orbit coupling or a dipole correction, the layer's gap is 1.61 eV, direct or nearly so. The crystal's gap in HSE06 is 1.49 eV.", "In the DFT code's r²SCAN+rVV10, with no dipole correction, the layer's gap is 0.95 eV with spin–orbit coupling and 1.01 eV without.", "The remaining notes are on the crystal's structure and ground state.", "At its size, the gap in r²SCAN+rVV10 is typically 20 to 40% too narrow, by our tests, and can be under half the real one."]}, "run_times": {"this_property": ["r²SCAN+rVV10 single point, 6 runs (11 atoms): from 15 s (9 k-points, cell with vacuum) to 38 s (150 k-points) on 4 vCPUs (Intel Xeon), summing to 2.2 min.", "r²SCAN+rVV10 single point, 3 runs (11 atoms, 150 k-points): 14 to 28 s each on 16 vCPUs (Intel Xeon), summing to 64 s.", "r²SCAN+rVV10 relaxation in a fixed cell, 2 runs (11 atoms, 25 k-points, cell with vacuum): 12 s (4 steps) and 15 s (7 steps) on 16 vCPUs (Intel Xeon).", "r²SCAN+rVV10 single point with band energies, 4 runs (11 atoms, 16 k-points, cell with vacuum): from 14 s to 18 s (both of those: bands at 15 k-points) on 16 vCPUs (Intel Xeon), summing to 64 s.", "HSE06 single point with band energies (11 atoms, 36 k-points, bands at 2 k-points, cell with vacuum): 1.9 min on 32 vCPUs (Intel Xeon).", "HSE06 single point with band energies (11 atoms, 4×4×4 k-mesh, bands at 2 k-points): 88 s on 16 vCPUs (Intel Xeon).", "r²SCAN+rVV10+SOC single point with band energies (11 atoms, 9 k-points, bands at 9 k-points, cell with vacuum): 50 s on 16 vCPUs (Intel Xeon).", "Together these used 2.5 vCPU-hours."]}}